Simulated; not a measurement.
{"formula": "CuCoO2", "space_group": "R-3m", "property": "phonon spectrum", "method": {"name": "harmonic phonons by finite displacements in r²SCAN+U", "program": "The DFT code for the forces and phonopy 4.13 for the interpolation, with our own scripts for the force constants and sums", "known_error": "In our tests of r²SCAN on insulators without moments, the highest optical frequency at Γ, without any longitudinal shift, was typically 1.3% from the measured one (91 crystals) and the entropy at 298 K 1.2% (62), with nine in ten within about 6 and 4%, but one soft polar mode was 30% too low."}, "notes": ["The force constants are from frozen waves at 8 distinct wavevectors, on a superlattice that is at least 11 Å across.", "The LO–TO splitting is from Born charges and ε∞ found by perturbation theory with r²SCAN+U.", "The optical frequencies at Γ are without the shift of the longitudinal modes.", "The sums over the modes are given whether or not the crystal survives to each temperature, and leave out anharmonicity and thermal expansion.", "An instability between the calculated wavevectors could be missed, as could a weak one to a uniform strain.", "The Debye temperature is that of a Debye spectrum with the same mean frequency, and can lie far from the usual one, which rests on the sound waves.", "The dispersion's lines are in the reciprocal axes of the conventional cell, and run from Γ up to the wave that doubles the primitive cell. A point with * is interpolated, which is least sure for the lowest branches, and can make a real mode imaginary. At ζ = 0 the longitudinal modes have their shift for that direction.", "Wavevectors q are in the reciprocal axes of the conventional cell.", "The remaining notes are on the crystal's structure and ground state.", "r²SCAN+U puts Cu's and Ag's filled d levels too high, so such a compound's gap is typically 0.8 to 1.5 eV too narrow, and can close."], "caution": "The crystal's structure or ground state is in some doubt; see the notes after the results.", "values": {"has_imaginary_modes": false, "highest_frequency_cm-1": 766, "optical_frequencies_at_gamma_cm-1": [146, 146, 385, 512, 512, 618, 618, 716, 741], "highest_longitudinal_frequency_at_gamma_cm-1": 766, "frequencies_at_zone_boundary_cm-1": {"q = (0, 0, 3/2)": [60, 60, 113, 113, 257, 263, 529, 529, 604, 604, 741, 749], "q = (0, 1/2, 1)": [108, 117, 228, 294, 332, 448, 494, 554, 567, 586, 646, 722], "q = (1/2, 0, 1/2)": [115, 119, 237, 289, 302, 441, 514, 550, 567, 579, 682, 690]}, "dispersion_cm-1": {"(ζ, 0, 0)": {"ζ = 0": [0, 0, 0, 146, 146, 385, 512, 512, 618, 677, 716, 741], "ζ = 3/8*": [114, 116, 184, 263, 337, 394, 520, 535, 573, 611, 679, 703], "ζ = 3/4": [108, 115, 187, 200, 274, 325, 538, 542, 571, 630, 693, 726], "ζ = 9/8*": [84, 101, 138, 152, 192, 323, 530, 530, 599, 630, 717, 743], "ζ = 3/2": [108, 117, 228, 294, 332, 448, 494, 554, 567, 586, 646, 722]}, "(ζ, ζ, 0)": {"ζ = 0": [0, 0, 0, 146, 146, 385, 512, 512, 618, 677, 716, 741], "ζ = 1/6*": [102, 118, 134, 234, 318, 351, 522, 539, 581, 637, 694, 702], "ζ = 1/4": [111, 117, 206, 321, 325, 404, 505, 556, 574, 603, 673, 684], "ζ = 1/3*": [110, 116, 242, 301, 395, 397, 490, 568, 573, 596, 649, 688], "ζ = 1/2": [108, 117, 228, 294, 332, 448, 494, 554, 567, 586, 646, 722]}, "(0, 0, ζ)": {"ζ = 0": [0, 0, 0, 146, 146, 386, 512, 512, 618, 618, 716, 766], "ζ = 3/8*": [18, 18, 70, 142, 142, 377, 515, 515, 616, 616, 719, 765], "ζ = 3/4*": [36, 36, 132, 132, 137, 351, 520, 520, 611, 611, 726, 761], "ζ = 9/8*": [52, 52, 119, 119, 201, 311, 526, 526, 606, 606, 735, 754], "ζ = 3/2": [60, 60, 113, 113, 257, 263, 529, 529, 604, 604, 741, 749]}}, "density_of_states": {"bin_width_cm-1": 40, "percent_of_modes": [0, 1, 16, 2, 3, 6, 4, 7, 5, 2, 3, 0, 5, 11, 12, 4, 6, 9, 3, 0]}, "mean_frequency_cm-1": 416, "mean_frequency_by_element_cm-1": {"Cu": 177, "Co": 359, "O": 563}, "debye_temperature_of_the_mean_frequency_K": 797, "widest_gap_cm-1": 42, "branch_groups": [{"branches": 6, "range_cm-1": [0, 448], "kinetic_energy_percent": {"Cu": 48, "Co": 39, "O": 12}}, {"branches": 6, "range_cm-1": [490, 766], "kinetic_energy_percent": {"O": 88, "Co": 11}}], "zero_point_energy_meV_per_atom": 77.3, "vibrational_free_energy_meV_per_atom": {"50 K": 77, "100 K": 76, "200 K": 68, "298 K": 55, "600 K": -22, "1000 K": -176}, "vibrational_entropy_J_per_K_mol_atoms": {"50 K": 1.0, "100 K": 4.0, "200 K": 10.5, "298 K": 16.6, "600 K": 30.9, "1000 K": 42.9}, "isochoric_heat_capacity_J_per_K_mol_atoms": {"50 K": 2.5, "100 K": 6.4, "200 K": 13.1, "298 K": 17.6, "600 K": 22.6, "1000 K": 24.0}, "isochoric_specific_heat_at_298_K_J_per_g_K": 0.455, "mean_on_site_force_constant_N_per_m": {"Cu": 177, "Co": 521, "O": 317}, "rms_displacement_along_one_axis_at_298_K_Å": {"Cu": 0.086, "Co": 0.051, "O": 0.062}, "rms_displacement_along_one_axis_at_0_K_Å": {"Cu": 0.044, "Co": 0.032, "O": 0.047}, "rms_displacement_by_axis_at_298_K_Å": {"Cu": {"c": 0.055, "perpendicular to c": 0.098}, "Co": {"c": 0.052, "perpendicular to c": 0.05}, "O": {"c": 0.059, "perpendicular to c": 0.064}}}, "structure": {"cell": {"a": 2.837, "c": 16.889}, "sites": [["Cu", "3a", 0, 0, 0], ["Co", "3b", 0, 0, 0.5], ["O", "6c", 0, 0, 0.1088]], "relaxed_in": "r²SCAN+U (U = 2.3 eV on Co)", "starting_structure": "a calculated one from the Materials Project"}, "ground_state": {"method": "r²SCAN+U", "program": "dft", "energy_above_hull_meV_per_atom": 0, "magnetic_order": "none"}, "notes_on_the_results": {"notes": ["The zone's boundary is listed only where a wave doubles the cell. The softest mode there has 67% of its kinetic energy on Co and 33% on O, and moves the atoms mostly perpendicular to c.", "The remaining notes are on the crystal's structure and ground state.", "One compound that might be among its lowest competing phases, Cu₅Co₁₉O₃₂ (structure by analogy, space group R3m, with 56 atoms in its primitive cell), went uncalculated, so the energy above the hull may be too low."]}, "run_times": {"this_property": ["r²SCAN+U single point, 19 runs: from 9 s (4 atoms, 800 k-points) to 56 s (8 atoms, 400 k-points) on 4 vCPUs (Intel Xeon), summing to 13 min.", "r²SCAN+U single point, 15 runs (16 atoms, 200 k-points): 24 to 46 s each on 16 vCPUs (Intel Xeon), summing to 8.0 min.", "r²SCAN+U DFPT permittivity and Born charges with their ground state (4 atoms, 400 k-points, further k-points of its own for the field's response): 21 s on 4 vCPUs (Intel Xeon).", "phonopy, phonon spectrum and thermal properties from given force constants (4 atoms): 2 s on 4 vCPUs (Intel Xeon).", "phonopy, phonon density of states from given force constants (4 atoms): 2 s on 4 vCPUs (AMD EPYC).", "phonopy, phonon dispersion from given force constants (4 atoms): 2 s on 4 vCPUs (AMD EPYC).", "Together these used 3.0 vCPU-hours."]}}